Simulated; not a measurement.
{"conductor": "CoSi2 (fluorite)", "grain_boundary": "asymmetric 61.9° boundary (1 -5 5)/(-7 -1 1) (Σ17)", "guest": "S", "series": ["3.96 guests per nm² at the asymmetric 61.9° boundary (1 -5 5)/(-7 -1 1) (Σ17) of CoSi2 (fluorite)"], "method_of_the_energies": "Plane-wave PAW DFT in our DFT code, at 0 K, without vibrations or spin–orbit coupling. The periodic cell has 242 atoms, and two boundaries about 15 Å apart, which an inversion makes alike. r²SCAN relaxed its atoms (to 0.015 eV/Å, on a coarser mesh, and without the program's test for saddles) and its third vector. The energies are single points on a mesh of 20 k-points in the whole zone, in a single layer along the normal, with a Gaussian smearing of 0.15 eV extrapolated to none, and with the search for lower electronic states on. Those in PBEsol and RPBE are on r²SCAN's structures, scaled evenly to each method's own bulk volume. The plane waves fade out smoothly around 540 eV in r²SCAN, 510 eV in PBEsol and 510 eV in RPBE. The segregation energy is the mean cost of moving a guest to the boundary from the perfect crystal, so a negative one favours the boundary. In the perfect crystal the guest is taken as an added atom, and has the lowest of 8 forms that r²SCAN relaxed, in holes that a learned potential proposed, or from starts based on forms that our separate searches had found in other cells. That cell is fixed, and has 144 sites and 80 k-points. Any of the host's formula units that are gained or lost count at the bulk's energy. The clean boundary has the same cutoffs and k-points.", "method_of_the_resistance": "Landauer transmission at zero bias between two semi-infinite perfect crystals, from plane-wave PAW DFT in our DFT code, in r²SCAN, PBEsol and LAK (the meta-GGA of Lebeda, Aschebrock and Kümmel), all on one structure. The junction's potential comes from a slab of 361 atoms, with about 15 Å or more of each crystal, k-points that span 38 Å or more, a Gaussian smearing of 0.1 eV and no search for lower electronic states. Each crystal's potential comes from a bulk run of its own. The plane waves fade out smoothly around 540 eV in r²SCAN, 510 eV in PBEsol and 570 eV in LAK. The conductance per area, G, is averaged over the electrons' energies at 300 K, with the atoms at rest, and is summed over 58 inequivalent k-points in r²SCAN, on a fixed mesh of 14×8. With G₁ and G₂ the perfect crystals' ballistic conductances, the specific resistance is 1/G − (1/G₁ + 1/G₂)/2, a formula that takes the arriving electrons' directions to be randomised. 1 fΩ m² is 10⁻¹⁵ Ω m². The junction is one boundary of the periodic cell, cut midway to the next on each side, and not relaxed again. The program's second, refined self-consistent run was left out.", "structure_found_by": "The clean boundary is the lowest that r²SCAN relaxed after a search on learned potentials. Each of its repeats was given 4 guests. 4 independent searches, and one more from their best, made 8,668 trials on the learned PET-MAD-XS, many with annealing, that varied the guests' places and the host's atoms. The learned PET-MAD ranked the best, and another learned potential annealed the lowest again. r²SCAN relaxed 22 candidates, and this is the lowest that ended soundly, as the relaxation's mesh ranked them. No larger repeat was tried, and the search kept the boundary to a layer about 10 Å thick. The host could rebuild, so the added resistance includes any change of the host's own form, and the segregation energy any gain that the clean boundary's search had missed.", "tests": "For three lone O and C atoms at such boundaries in Ru and Cu, finer meshes at the boundary changed the segregation energy by at most 0.025 eV (2.5%). A finer sum over k-points, with 15 Å of each crystal in place of 11, changed the added resistance by at most 3% of itself. Thicker grains weren't tested with a guest. Without one, grains about 1.7 times as thick changed the resistance by 7% in MoSi2, by 4% in Cu and by under 2% in seven other conductors. On 15 ordered grain boundaries in 11 conductors, 25 Å of each crystal in the slab changed the resistance by at most 0.5%. As a second code, SIESTA with TBtrans repeated 21 of our smaller general boundaries and faults in PBEsol, on the same structures and by the same formula. Of those, 9 had guests, and all were drawn at random. Our DFT code's whole resistance differed from SIESTA's by a median 0.9%, and by at most 19%.", "lab_check": "We found no usable measurement of what a known amount of an impurity adds to a boundary's resistance. On elemental metals' clean boundaries this method missed its lab check, as in earlier studies, since real polycrystals resisted up to several times as much. These energies haven't been compared with measurements.", "geometry": {"chosen": "At random, from the boundaries with unlike planes on the two sides that fit a small periodic cell, are turned by over 15° and lie over 10° from a symmetric one, leaving out those near Σ3 to Σ11. It stands for a general boundary, but isn't a draw from a real film's.", "lower grain": {"plane": "(1 -5 5)", "along_x": "[0 -1 -1]"}, "upper grain": {"plane": "(-7 -1 1)", "along_x": "[0 -1 -1]"}, "disorientation_deg": 61.9, "that_smallest_equivalent_rotation's_axis_from_the_boundary's_normal_deg": 37, "sigma": 17, "largest_strain_of_either_grain_in_the_plane_percent": 0.0, "r²SCAN_lattice_constants_A": [5.316, 5.316, 5.316]}, "doubts": ["Some of these results are doubtful; see the notes after them."], "guests_per_nm2": 3.96, "resistance": {"r²SCAN": {"specific_resistance_fOhm_m2": 2.8, "conductance_per_fOhm_m2": 0.2469, "perfect_crystal's_ballistic_conductance_per_fOhm_m2": {"lower grain": 0.8, "upper grain": 0.792}, "percent_of_channels_reflected": {"lower grain": 69.2, "upper grain": 68.8}, "percent_that_must_reflect_for_want_of_a_channel_at_the_same_wavevector_of_this_cell": {"lower grain": 6.0, "upper grain": 5.0}, "change_in_the_resistance_on_every_other_k_point_percent": 0.1}, "PBEsol": {"specific_resistance_fOhm_m2": 2.59, "conductance_per_fOhm_m2": 0.2608, "perfect_crystal's_ballistic_conductance_per_fOhm_m2": {"lower grain": 0.806, "upper grain": 0.801}, "percent_of_channels_reflected": {"lower grain": 67.7, "upper grain": 67.4}, "percent_that_must_reflect_for_want_of_a_channel_at_the_same_wavevector_of_this_cell": {"lower grain": 6.0, "upper grain": 5.0}, "change_in_the_resistance_on_every_other_k_point_percent": 0.0}, "LAK": {"specific_resistance_fOhm_m2": 2.98, "conductance_per_fOhm_m2": 0.2355, "perfect_crystal's_ballistic_conductance_per_fOhm_m2": {"lower grain": 0.796, "upper grain": 0.784}, "percent_of_channels_reflected": {"lower grain": 70.4, "upper grain": 70.0}, "percent_that_must_reflect_for_want_of_a_channel_at_the_same_wavevector_of_this_cell": {"lower grain": 6.0, "upper grain": 5.0}, "change_in_the_resistance_on_every_other_k_point_percent": 0.1}}, "its_range_across_methods_as_percent_of_their_mean": 14.0, "resistivity_that_one_such_boundary_across_a_line_every_10_nm_would_add_uOhm_cm": {"r²SCAN": 28.0, "PBEsol": 25.9, "LAK": 29.8}, "the_clean_boundary": {"r²SCAN_energy_J_m2": 1.13, "specific_resistance_fOhm_m2": {"r²SCAN": 2.97, "PBEsol": 2.86, "LAK": 3.09}}, "added_resistance": {"fOhm_m2": {"r²SCAN": -0.17, "PBEsol": -0.27, "LAK": -0.11}, "as_percent_of_the_clean": {"r²SCAN": -5.8, "PBEsol": -9.4, "LAK": -3.5}, "agreement": "Every method has the resistance fall.", "fOhm_m2_on_every_other_k_point": {"r²SCAN": -0.22, "PBEsol": -0.32, "LAK": -0.14}}, "the_boundary": {"about": "In r²SCAN, against the perfect crystal with as many atoms. An atom is disturbed if its dozen or so nearest neighbours lie, as a root mean square, over 0.23 Å from their places on either side, where one of the wrong element counts as missing. Those counts, the distances and the holes are of the host's atoms alone. A guest's neighbours reach to 1.25 times its shortest bond to another element, allowing for the atoms' sizes.", "guests": [{"height_over_the_boundary's_plane_A": -0.5, "neighbours_A": [["Co", 2.25], ["Co", 2.25], ["Si", 2.32], ["Co", 2.46], ["Si", 2.62]], "Voronoi_volume_A3": 15.4, "Bader_charge_e": -0.91}, {"height_over_the_boundary's_plane_A": 0.4, "neighbours_A": [["Co", 2.25], ["Co", 2.25], ["Co", 2.26], ["Si", 2.4]], "Voronoi_volume_A3": 15.7, "Bader_charge_e": -0.82}, {"height_over_the_boundary's_plane_A": 0.1, "neighbours_A": [["Co", 2.21], ["Co", 2.26], ["Si", 2.32], ["Si", 2.38]], "Voronoi_volume_A3": 15.1, "Bader_charge_e": -1.02}, {"height_over_the_boundary's_plane_A": -0.7, "neighbours_A": [["Si", 2.24], ["Co", 2.31], ["Co", 2.35], ["Co", 2.54]], "Voronoi_volume_A3": 18.3, "Bader_charge_e": -0.97}], "the_guest_in_the_bulk": {"sort": "an added atom, 0.0 Å from a site of Co, which leaves 1 Co over 1 Å from any site", "neighbours_A": [["Si", 2.49], ["Si", 2.5], ["Si", 2.51], ["Si", 2.51], ["Si", 2.52], ["Si", 2.52], ["Si", 2.53], ["Si", 2.54]], "Voronoi_volume_A3": 13.8, "Bader_charge_e": -1.41}, "with_the_guests": {"repeat's_area_A2": 100.9, "excess_volume_A3_per_A2": 0.81, "disturbed_atoms_per_nm2": 52.5, "thickness_of_their_layer_A": 7.6, "change_in_pairs_within_2.48_A_per_nm2": {"Si–Si": 3.0, "Si–Co": -17.8, "Co–Co": 0.0}, "shortest_distances_A": {"Si–Si": {"here": 2.37, "in_the_bulk": 2.66}, "Si–Co": {"here": 2.19, "in_the_bulk": 2.3}, "Co–Co": {"here": 2.49, "in_the_bulk": 3.76}}, "roomiest_hole's_distance_to_its_atoms_A": {"here": 2.76, "in_the_bulk": 2.3}}, "clean": {"repeat's_area_A2": 100.9, "excess_volume_A3_per_A2": 0.18, "disturbed_atoms_per_nm2": 66.4, "thickness_of_their_layer_A": 9.1, "change_in_pairs_within_2.48_A_per_nm2": {"Si–Si": 5.9, "Si–Co": -12.9, "Co–Co": 0.0}, "shortest_distances_A": {"Si–Si": {"here": 2.29, "in_the_bulk": 2.66}, "Si–Co": {"here": 2.17, "in_the_bulk": 2.3}, "Co–Co": {"here": 2.54, "in_the_bulk": 3.76}}, "roomiest_hole's_distance_to_its_atoms_A": {"here": 2.3, "in_the_bulk": 2.3}}}, "structure": {"repeat_in_the_plane_A": [[7.5173, 0.0, 0.0], [1.8793, 13.4211, 0.0]], "lower_crystal": {"fills_the_heights_below_A": 0.0, "vectors_A": [[-3.7586, 0.0, 0.0], [-1.8793, -13.4211, 0.0], [0.0, 5.2632, 0.7443]], "atoms_A": [["Co", 9.397, -2.632, -0.372], ["Si", 7.517, -1.316, -0.186], ["Si", 3.759, 1.316, 0.186]]}, "atoms_between_A": [["Si", 7.515, 1.317, 0.185], ["Si", 3.761, 1.318, 0.2], ["Co", 1.874, 2.639, 0.336], ["Co", 5.635, 2.639, 0.377], ["Si", 7.511, 3.959, 0.554], ["Si", 3.749, 3.951, 0.588], ["Si", 7.525, 6.574, 0.92], ["Si", 3.767, 6.583, 0.946], ["Co", 5.653, 7.904, 1.092], ["Co", 1.883, 7.889, 1.142], ["Si", 3.763, 9.204, 1.28], ["Si", 7.53, 9.211, 1.322], ["Si", 3.772, 11.839, 1.665], ["Si", 7.541, 11.829, 1.707], ["Co", 5.648, 13.136, 1.853], ["Co", 1.89, 13.159, 1.866], ["Si", 1.891, 1.06, 2.023], ["Si", 5.644, 1.046, 2.041], ["Si", 1.871, 3.693, 2.381], ["Si", 5.625, 3.683, 2.411], ["Co", 7.509, 5.004, 2.616], ["Co", 3.746, 5.016, 2.651], ["Si", 5.624, 6.316, 2.765], ["Si", 1.861, 6.322, 2.84], ["Si", 5.668, 8.942, 3.112], ["Si", 1.912, 8.923, 3.152], ["Co", 3.792, 10.242, 3.357], ["Co", 7.567, 10.241, 3.464], ["Si", 5.677, 11.584, 3.535], ["Si", 1.938, 11.605, 3.545], ["Si", 3.761, 0.78, 3.867], ["Si", 7.543, 0.798, 3.898], ["Co", 1.887, 2.155, 4.072], ["Co", 5.603, 2.102, 4.099], ["Si", 7.485, 3.411, 4.252], ["Si", 3.747, 3.455, 4.286], ["Si", 7.485, 5.944, 4.681], ["Si", 3.692, 5.978, 4.73], ["Co", 5.578, 7.336, 4.806], ["Si", 7.481, 8.525, 4.819], ["Si", 3.719, 8.596, 4.826], ["Co", 1.814, 7.309, 4.994], ["Si", 3.879, 11.39, 5.276], ["Si", 7.68, 11.447, 5.36], ["Co", 5.774, 12.672, 5.584], ["Co", 2.065, 12.683, 5.589], ["Si", 2.03, 0.61, 5.705], ["Si", 5.764, 0.557, 5.742], ["Si", 1.805, 3.228, 6.002], ["Si", 5.491, 3.13, 6.059], ["Si", 5.591, 5.722, 6.438], ["Co", 7.373, 4.317, 6.446], ["Co", 3.637, 4.453, 6.6], ["Si", 1.662, 5.751, 6.632], ["S", 2.565, 8.701, 6.738], ["S", 6.037, 7.95, 6.927], ["Si", 4.972, 10.918, 7.395], ["S", 7.34, 10.707, 7.535], ["Si", 6.118, 13.149, 7.765], ["S", 2.346, 12.741, 7.817], ["Si", 6.364, 1.068, 8.076], ["Si", 2.409, 1.201, 8.092], ["Co", 8.006, 8.707, 8.194], ["Co", 4.339, 8.658, 8.218], ["Si", 0.524, 2.966, 8.249], ["Si", 4.325, 2.837, 8.339], ["Si", 6.331, 4.779, 8.61], ["Si", 2.721, 4.832, 8.703], ["Co", 7.971, 12.347, 8.961], ["Co", 4.26, 12.459, 8.981], ["Si", 8.31, 6.609, 8.986], ["Si", 4.419, 6.655, 9.255], ["Si", 2.451, 8.468, 9.561], ["Si", 6.226, 8.469, 9.616], ["Co", 6.235, 2.728, 9.659], ["Co", 2.395, 2.773, 9.667], ["Si", 4.334, 10.287, 9.89], ["Si", 8.126, 10.24, 9.984], ["Co", 0.653, 4.493, 10.112], ["Co", 6.361, 6.272, 10.324], ["Si", 6.137, 12.15, 10.334], ["Si", 2.413, 12.101, 10.369], ["Co", 2.537, 6.27, 10.441], ["Si", 6.19, 0.544, 10.673], ["Si", 2.426, 0.599, 10.682], ["Si", 4.332, 2.422, 11.021], ["Si", 0.556, 2.332, 11.078], ["Co", 6.219, 10.035, 11.218], ["Co", 2.481, 10.007, 11.232], ["Si", 6.186, 4.222, 11.449], ["Si", 2.576, 4.221, 11.487], ["Si", 4.435, 6.08, 11.781], ["Si", 8.16, 6.167, 11.818], ["Co", 4.314, 0.339, 11.946], ["Co", 0.551, 0.285, 11.971], ["Si", 6.273, 7.91, 12.125], ["Si", 2.514, 7.905, 12.142], ["Si", 4.36, 9.78, 12.548], ["Si", 8.104, 9.79, 12.554], ["Co", 0.611, 4.006, 12.65], ["Co", 4.388, 3.978, 12.742], ["Si", 6.219, 11.636, 12.897], ["Si", 2.468, 11.603, 12.918], ["Si", 2.45, 0.033, 13.273], ["Si", 6.191, 0.041, 13.277], ["Co", 4.404, 7.652, 13.425], ["Co", 8.142, 7.687, 13.453], ["Si", 0.589, 1.887, 13.642], ["Si", 4.351, 1.876, 13.659], ["Si", 2.476, 3.718, 14.021], ["Si", 6.272, 3.719, 14.027], ["Co", 4.352, 11.356, 14.215], ["Co", 8.097, 11.368, 14.218], ["Si", 8.138, 5.566, 14.378], ["Si", 4.382, 5.561, 14.41], ["Si", 2.513, 7.399, 14.746], ["Si", 6.266, 7.399, 14.762], ["Co", 2.453, 1.619, 14.951], ["Co", 6.243, 1.618, 14.958], ["Si", 4.382, 9.233, 15.125], ["Si", 8.135, 9.252, 15.145]], "upper_crystal": {"fills_the_heights_above_A": 15.326, "vectors_A": [[-3.7586, 0.0, 0.0], [1.8794, -13.4211, 0.0], [0.0, 3.6842, 0.7443]], "atoms_A": [["Co", 6.243, -3.124, 19.42], ["Si", 4.364, -2.861, 18.117], ["Si", 0.605, -2.335, 15.512]]}}, "notes_on_the_results": {"doubts": ["The host has changed its form, which the added resistance includes. With the guests taken out again, r²SCAN relaxes it to 1.41 eV a repeat above the clean form, where it has 2.59 fΩ m² against the clean form's 2.97.", "The segregation energy counts from the guest as an added atom in the bulk. ", "Of the clean boundary. In r²SCAN, PBEsol and LAK: a crystal's potential in the slab strays from its bulk's by over 0.15 eV somewhere, so the slab may be too short."]}, "run_times": ["search for the boundary's low forms, on the learned potentials PET-MAD-XS and PET-MAD, 5 runs: 6,033 to 6,102 s each on 32 vCPUs (AMD EPYC, Intel Xeon).", "anneals by molecular dynamics, and relaxations with a learned potential, and not DFT (242 atoms): 869 s on one shared H100.", "r²SCAN relaxation of a form of the boundary, in our DFT code, 12 runs (242 atoms): 14 to 23 s each on one H100.", "r²SCAN single points of the grains' perfect crystals, in our DFT code (3 atoms): 8 s on one H200.", "r²SCAN relaxation of a form of the boundary, in our DFT code, 10 runs (242 atoms): 208 to 897 s each on 16 vCPUs (AMD EPYC, AMD EPYC 9755, Intel Xeon 6975P-C).", "r²SCAN relaxation of the clean boundary, in our DFT code (234 atoms): 9 s on one H200.", "relaxations of the guest in the perfect crystal's holes, on the learned potential PET-MAD (145 atoms): 321 s on 32 vCPUs (AMD EPYC).", "r²SCAN relaxation of the guest in the perfect crystal, in our DFT code, 8 runs (145 atoms): 11 to 25 s each on one H100.", "r²SCAN single point of the perfect supercell, in our DFT code, 2 runs (144 atoms): 8 to 59 s each on one H200.", "r²SCAN single point of the guest in the perfect crystal, in our DFT code, 4 runs (145 atoms): 68 to 95 s each on one H100.", "PBEsol relaxation of the bulk, in our DFT code (3 atoms): 7 s on 16 vCPUs (AMD EPYC).", "PBEsol single point of the guest in the perfect crystal, in our DFT code (145 atoms): 46 s on one H100.", "PBEsol single point of the perfect supercell, in our DFT code (144 atoms): 26 s on one H200.", "RPBE relaxation of the bulk, in our DFT code (3 atoms): 10 s on 16 vCPUs (AMD EPYC).", "RPBE single point of the guest in the perfect crystal, in our DFT code (145 atoms): 66 s on one H100.", "RPBE single point of the perfect supercell, in our DFT code (144 atoms): 36 s on one H200.", "r²SCAN single point of the bicrystal with its guests, in our DFT code (242 atoms): 68 s on one H100.", "r²SCAN single points of the grains' perfect crystals, in our DFT code (3 atoms): 17 s on one H100.", "PBEsol single point of the bicrystal with its guests, in our DFT code (242 atoms): 52 s on one H100.", "PBEsol single points of the grains' perfect crystals, in our DFT code (3 atoms): 12 s on one H100.", "RPBE single point of the bicrystal with its guests, in our DFT code (242 atoms): 41 s on one H100.", "RPBE single points of the grains' perfect crystals, in our DFT code (3 atoms): 12 s on one H100.", "r²SCAN single point of the bicrystal, in our DFT code (234 atoms): 55 s on one H100.", "PBEsol single point of the bicrystal, in our DFT code (234 atoms): 28 s on one H100.", "RPBE single point of the bicrystal, in our DFT code (234 atoms): 45 s on one H100.", "r²SCAN transmission in our DFT code, 3 runs (357 to 361 atoms): 182 to 198 s each on one H100.", "PBEsol transmission in our DFT code, 2 runs (357 to 361 atoms): 174 to 200 s each on one H100.", "LAK transmission in our DFT code, 2 runs (357 to 361 atoms): 198 to 200 s each on one H100.", "r²SCAN relaxation of the boundary with its guests taken out again, in our DFT code (234 atoms): 22 s on one H100."]}